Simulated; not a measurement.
{"formula": "MnCu7", "space_group": "Fm-3m", "property": "dilute substitutional solute", "of": {"solute": "Sn"}, "method": {"name": "r²SCAN supercell, relaxed in a fixed cell and corrected for its strain", "program": "dft", "known_error": "In pure non-magnetic metals, plain r²SCAN missed 22 measured heats of solution by 0.13 eV on average and up to 0.5, 32 changes of volume by 0.6 Å³ and up to 3.8, with transition metals' the worst, and 18 bindings with a vacancy by 0.07 eV and up to 0.2, and all three heats at saturation were 0.3 to 0.7 eV too high; no compound was checked; no magnet was checked in this functional."}, "notes": ["One atom of Sn took the place of one of Mn or Cu in an antiferromagnetic supercell of 64 atoms that repeats every 10.2 Å, and the atoms were relaxed in the fixed cell. Each of four unlike sites was calculated.", "No site between the atoms was calculated. Each relaxation kept its starting symmetry, so a lower form with less would have been missed. Zero-point motion and the entropy of vibrations are left out.", "An element's sites are numbered in the order in which the structure lists them.", "The remaining notes are on the crystal's structure and ground state.", "r²SCAN can give a metal moments that are too large, or that the real one lacks, and can choose the wrong order."], "caution": "The crystal's structure or ground state is in some doubt; see the notes after the results.", "values": {"replaces": "Mn", "heat_of_solution_from_its_element_eV": 0.13, "chemical_potential_of_the_replaced_atom_for_that_heat_from_its_element_eV": -0.18, "heat_of_solution_at_saturation_eV": 0.21, "change_of_volume_Å3_per_solute_atom": 7.0}, "structure": {"cell": {"a": 7.248}, "sites": [["Mn", "4a", 0, 0, 0], ["Cu", "4b", 0.5, 0.5, 0.5], ["Cu", "24d", 0, 0.25, 0.25]], "relaxed_in": "r²SCAN", "starting_structure": "an ordered model of a disordered alloy, made by putting other elements into a structure from the Materials Project or the Crystallography Open Database and relaxing it with the learned potential PET-OMat"}, "ground_state": {"method": "r²SCAN", "program": "dft", "energy_above_hull_meV_per_atom": 37, "magnetic_order": "antiferromagnetic"}, "notes_on_the_results": {"notes": ["Its heat of solution on Mn is 0.13 eV, counted from grey Sn (space group Fd-3m). That is for the growth of the host that favours the solute most, with a chemical potential, counted from the element at 0 K, of −0.18 eV for Mn, in equilibrium with elemental Cu. It would be 0.27 eV on Cu1, 0.44 eV on Cu2 and 0.47 eV on Cu2, in the growth that favours each. At saturation the heat on Mn is 0.21 eV, with chemical potentials, counted from the elements at 0 K, of −0.08 eV for Sn and −0.18 eV for Mn, in equilibrium with elemental Cu and solid MnCuSn from our own calculations. That heat depends on how stable solid MnCuSn really is, for which only a predicted structure was used. The higher that is, the less dissolves. The host lies 37 meV per atom above its competing phases, which set the chemical potentials. Its own atoms' are on average that much higher, and one element's may be several times that, which would shift the heats. r²SCAN puts grey tin about 0.1 eV too low beside the metal, which raises a heat that is counted from it.", "Relaxing moves the nearest atoms: 12 Cu by 0.05 Å outwards on average. By the cell's stress and the host's bulk modulus, each atom of Sn would swell the crystal by 7.0 Å³, or 59% of a mean atom's volume. For the fixed cell's strain, 0.02 eV has been taken off its energy there. The Sn itself has next to no moment. The cell has a net moment of 4.00 μB.", "The remaining notes are on the crystal's structure and ground state.", "In its magnetic order, a distortion strains the crystal by up to 0.5%, which is averaged out in the structure that is given."]}, "run_times": {"this_property": ["Choice of a supercell: 2 s on 16 vCPUs (AMD EPYC).", "r²SCAN single point, 6 runs (spin-polarised): from 27 s (16 atoms, 800 k-points) to 3.9 min (64 atoms, 200 k-points) on 16 vCPUs (AMD EPYC), summing to 12 min.", "r²SCAN single point (64 atoms, 200 k-points, spin-polarised): 7.8 min on 32 vCPUs (AMD EPYC).", "r²SCAN relaxation in a fixed cell, 8 runs (64 atoms, 3×3×3 k-mesh, spin-polarised): from 49 s to 3.7 min (both of those: 4 steps) on 16 vCPUs (AMD EPYC), summing to 14 min.", "Together these used 11 vCPU-hours.", "Its runs, timed or not, include those on the perfect crystal, but not any shared ones behind its elements' energies and its competing phases."]}}